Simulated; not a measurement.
{"fragment": "HfF3", "formula": "HfF3", "face": "HfSi(210)", "about": "Part of a network of reactions for the thermal atomic layer deposition of HfSi on itself. The slab was cut from the crystal at rev-vdW-DF2's lattice (a = 6.878, b = 3.778, c = 5.234 Å), and is 6.0 Å thick, with its lowest 42% of atoms held and Si outermost. In rev-vdW-DF2 it had the lowest surface energy of 39 endings of 9 low-index faces that aren't polar, each in its smallest cell, at chemical potentials midway between those of the film's equilibria with its two neighbouring solids. In rev-vdW-DF2's tests of this slab with Cl, CO and an adatom, a finer k-mesh than the energies' moved an energy of adsorption by up to 0.004 eV (0.2%), a wider cell (where the site was the same) by 0.009 eV (0.5%), and more held layers by 0.07 eV (4.1%), where the percentages are of those energies' mean size.", "method": "Plane-wave PAW DFT. rev-vdW-DF2 made the structures and vibrations, from starts that learned potentials proposed, and r²SCAN+rVV10, optB88-vdW and RPBE are single points on those structures. optB88-vdW is close kin to rev-vdW-DF2, so their agreement shows little, and RPBE has no dispersion, so it binds large fragments too weakly. A star marks what is adsorbed. Each fragment is alone in its cell on a clean face, where a film that grows is crowded and rough. Energies are electronic, with no zero-point energy unless they say so. The slab is Hf24Si24, with its lowest 20 atoms held, in a cell of 1.07 nm² by 22.5 Å, with a dipole correction. Its k-mesh is 2×2 shifted for structures and 3×3 for energies, which are extrapolated from a Gaussian smearing of 0.2 eV. Each energy had a search for lower electronic states. rev-vdW-DF2's also tested for a magnet, and the other methods have spin only where it found one. Free molecules and solids were relaxed in rev-vdW-DF2 too, in cells and meshes of their own, and each method has one cutoff for them and the slab. Atoms count as bonded within 1.22 times the sum of their covalent radii plus 0.1 Å, and hollows of different stacking aren't told apart. Wavenumbers are with the slab held still, so by the reduced mass the stretch of a bond to one of its atoms is too low, by up to about half where that atom is much the lighter.", "search": "The learned potential PET-MAD relaxed 112 starts, which were made by docking it at random sites. It then tried 64 changes to the lowest. Another learned potential relaxed 144 more starts. DFT relaxed 4 of the proposed structures.", "known_errors": ["Against 9 binding energies of H, O and small molecules on Ru, Rh and Ir, derived from measurements, the mean absolute error was 0.33 eV (29% of the mean size) in rev-vdW-DF2, 0.49 (43%) in r²SCAN+rVV10, 0.33 (29%) in optB88-vdW and 0.29 (25%) in RPBE. In rev-vdW-DF2, all of them were too strong. RPBE's error is mostly that of NH₃ and two alkanes, which it binds too weakly or not at all. In rev-vdW-DF2, 7 differences between them of over 0.2 eV (0.61 on average) were 25% off, and 100% had the right sign. So rev-vdW-DF2 missed our pass mark (0.2 eV and 25%, with differences under 50% off and 85% right in sign). Trends between faces are barely tested. No measured case had a halogen, a precursor or a large ligand, or was on Mo or a compound.", "In all 26 whole reactions that were checked against tabulated enthalpies (of metal halides, carbonyls and RuO₄), all four methods put the way from the gaseous precursor to the film too far uphill, by a mean 1.6 to 1.9 eV a molecule (47% to 57% of the mean size). Their spread doesn't show this error, and how it's shared among the steps is unknown.", "A random 75 early fragments were searched again, about three times as hard and from another seed. In rev-vdW-DF2 that found a state over 0.1 eV lower (3% of a mean formation energy) in 6 of them, by at most 0.8 eV. The larger ones among them had had about 50 to 65 starts on PET-MAD, where later ones have 112."], "adsorption_energy_eV": {"reaction": "HfF3(g) → HfF3*", "unpaired_electrons_in_the_gas": 1, "rev-vdW-DF2": -3.25, "r²SCAN+rVV10": -3.57, "optB88-vdW": -3.27, "RPBE": -2.37, "range": "1.20 eV, 39% of their mean size (0.32 eV without RPBE)", "signs": "agree"}, "formation_energy_eV": {"reaction": "Hf(solid) + 3 HF(g) → HfF3* + 1.5 H2(g)", "rev-vdW-DF2": -6.47, "r²SCAN+rVV10": -6.92, "optB88-vdW": -6.74, "RPBE": -5.77, "range": "1.15 eV, 18% of their mean size (0.45 eV without RPBE)", "signs": "agree"}, "desorption": {"about": "Whole, by detailed balance with an ideal gas, assuming that every collision sticks with no barrier, on 15 sites a nm². It may react sooner. The adsorbate's atoms vibrate harmonically on a rigid slab, with imaginary modes and those under 50 cm⁻¹ raised to that, which understates the entropy of what is loosely bound.", "°C": [200, 300, 400], "rev-vdW-DF2_zero_point_change_on_adsorbing_eV": 0.03, "free_energy_of_adsorption_at_10_Pa_eV": {"rev-vdW-DF2": [-1.87, -1.59, -1.32], "r²SCAN+rVV10": [-2.19, -1.91, -1.64], "optB88-vdW": [-1.88, -1.61, -1.33], "RPBE": [-0.98, -0.71, -0.43]}, "log10_rate_constant_per_s": {"rev-vdW-DF2": [-16.2, -10.3, -6.2], "r²SCAN+rVV10": [-19.6, -13.1, -8.6], "optB88-vdW": [-16.3, -10.4, -6.3], "RPBE": [-6.7, -2.5, 0.4], "range": [12.9, 10.6, 9.0], "range_without_RPBE": [3.4, 2.8, 2.4]}}, "in_rev-vdW-DF2": {"bonded": "Hf to 3 Hf and 2 Si; F to 1 Hf (×2)", "bonds_to_the_slab_Å": {"Hf1–Si(s)": [2.68, 2.69], "Hf1–Hf(s)": [3.32, 3.39, 3.55], "F2–Hf(s)": [2.29], "F3–Hf(s)": [2.21]}, "own_bonds_Å": {"Hf1–F2": 2.02, "Hf1–F3": 2.05, "Hf1–F4": 1.91}, "bader_charge_e": -0.08, "bader_charges_e": {"Hf1": 2.13, "F2": -0.76, "F3": -0.77, "F4": -0.69}, "work_function_eV": {"clean": 4.4, "with_it": 4.57}, "d_band_centre_of_the_bonded_atoms_when_clean_eV": 1.4, "largest_move_of_a_slab_atom_Å": 0.28, "wavenumbers_cm-1": "55 70 87 103 129 144 152 240 298 427 463 611", "poses_and_their_eV_above_it_on_the_structures_mesh": [["Hf to 3 Hf and 2 Si; F to 1 Hf (×2)", 0.0], ["Hf to 3 Hf and 1 Si; F to 1 Hf (×2)", 0.18], ["Hf to 3 Hf and 2 Si; F to 1 Hf (×2)", 0.46]], "structure_Å": "Hf1 0.00 0.00 1.68; F2 1.72 -1.04 1.88; F3 -0.09 2.04 1.82; F4 -1.14 -0.46 3.13; Si(s) 0.26 0.25 -0.98; Hf(s) -2.45 0.26 -0.87; Hf(s) -0.32 2.76 -0.26; Hf(s) 2.02 -1.78 -0.27; Si(s) -0.76 -1.92 -0.04"}, "run_times": ["a search for a fragment's poses with the learned potential PET-MAD (52 atoms): 439 s on 16 vCPUs (Intel Xeon).", "relaxations with a learned potential, and not DFT (52 atoms): 20 s on one shared H100.", "rev-vdW-DF2 relaxation of a slab, 5 runs (48 to 52 atoms): 69 to 304 s each on 16 vCPUs (AMD EPYC, Intel Xeon).", "rev-vdW-DF2 single point on a slab, with a search for lower electronic states, 3 runs (48 to 52 atoms): 25 to 248 s each on 16 vCPUs (AMD EPYC, Intel Xeon).", "r²SCAN+rVV10 single point on a slab, with a search for lower electronic states, 2 runs (48 to 52 atoms): 90 to 214 s each on 16 vCPUs (AMD EPYC, Intel Xeon).", "optB88-vdW single point on a slab, with a search for lower electronic states, 2 runs (48 to 52 atoms): 28 to 50 s each on 16 vCPUs (AMD EPYC).", "RPBE single point on a slab, with a search for lower electronic states, 2 runs (48 to 52 atoms): 24 to 34 s each on 16 vCPUs (AMD EPYC).", "rev-vdW-DF2 force constants of an adsorbate by finite differences in the DFT code (52 atoms): 431 s on 16 vCPUs (Intel Xeon)."]}